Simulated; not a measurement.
{"title": "On ZnF₂(110), one Zn atom takes 1 NH₃", "sort": "ligand addition", "process": "A model of a step in thermal atomic layer etching. Materials and reagents are varied systematically, so this pair needn't be a known or workable etch.", "surface": "ZnF₂(110). The reacting atom is one of the top Zn atoms, chosen for its low coordination. It starts with 5 F as neighbours, of which no F is terminal.", "notation": "Each energy is that of its equation's right side less the left, so it's negative where energy is released. What isn't in square brackets is a gas.", "series": [{"series": "On fluorides and fluorinated surfaces, a metal atom takes 1 NH₃", "what_changes": "the surface", "here": "ZnF₂(110)"}, {"series": "On the (110) face of a rutile difluoride, a metal atom takes 1 NH₃", "what_changes": "the compound", "here": "ZnF₂"}, {"series": "On ZnF₂(110), one Zn atom takes 1 of a neutral base", "what_changes": "the ligand", "here": "NH₃"}, {"series": "On ZnF₂(110), one Zn atom takes one NH₃ after another", "what_changes": "their number", "here": 1}], "method": {"slab": "The slab was cut from the crystal, at r²SCAN+rVV10's lattice, as a stoichiometric and nonpolar one whose ending the learned potential PET-MAD chose. Both its sides were relaxed in r²SCAN+rVV10 before its lowest atoms were held. For this record DFT relaxed all but the 40 held atoms of the slab's 144 (Zn₄₈F₉₆), in a periodic cell of 13.24 by 14.13 Å at 62° (1.65 nm²) that is 30 Å high.", "dft": "Plane-wave PAW DFT in our DFT code, with a cutoff of 570 eV (around which the plane waves fade out), the Γ point alone, Gaussian smearing of 0.02 eV and a dipole correction. Each gas is one molecule in a box, at the same cutoff. Structures were converged on r²SCAN+rVV10's own forces, to 0.03 eV/Å unless a doubt says otherwise, by our optimiser, in which a learned potential only chooses the next point. Each energy is then a single point with a search for lower electronic states, magnetic ones included. The values in HSE06-D3(BJ), rev-vdW-DF2, RPBE and ωB97M-V are such single points on r²SCAN+rVV10's structures, and not those methods' own minima or saddles. RPBE has no dispersion term, so can put a state that dispersion binds, as it does a large adsorbed molecule, far too high.", "search": "Each changed surface was searched with the potential PET-MAD-S 1.6, learned from r²SCAN without spin, with D3(BJ) added, in 144 to 624 relaxations from random starts, short hot dynamics, ligands placed anew and hops of anions. Only forms in which every ligand is whole and bonded to the reacting atom, and no other metal atom has moved by over 1.6 Å, were counted. Those counts include a deeper search, from new starts and with more moves of anions, for the surface without its Zn atom and 2 F. The vacancy was also searched without the limit on moves. Molecules' shapes and spins were searched with the learned potential OrbMol-v2. DFT relaxed the lowest one or few of each, and its own lowest is given. A lower form may exist.", "crystal": "The bulk crystal is ZnF₂ in the space group P4_2/mnm, relaxed in r²SCAN+rVV10, with a 5×5×7 mesh of k-points."}, "known_errors": ["This sort of step hasn't been checked against measurements on surfaces.", "A search with twice the effort and another seed led DFT to a form of one of the changed surfaces over 0.1 eV lower in 11 of 46 repeated cases (by up to 1.33 eV). Those repeats were made without any deeper search. On halides, slabs with 1.5 to 2.1 times the atoms changed 12 cases' energies by 0.076 eV on average (2.1% of their mean size), and by at most 0.22. VASP, on the same structures and where it found the same total moments, changed 26 cases' energies by 0.035 eV on average (1.3% of their mean size), and by at most 0.18. A finer k-mesh changed 24 cases' energies by 0.007 eV on average (0.2% of their mean size), and by at most 0.08.", "With two or more ligands on the atom, one search alone can miss a far lower form. ", "Molecules and crystals passed our check of the changes between like cases, against measured or tabulated enthalpies, which include the vibrations that these energies lack. r²SCAN+rVV10's mean errors, with their shares of the enthalpies' mean size, were 0.17 eV (5%) for 19 sublimations of halides, 0.10 eV (9%) for 13 gaseous dimers and adducts, 0.31 eV (33%) for 9 gas reactions that each exchange two to four F for Cl (half of it from InF₃ alone) and 0.33 eV (35%) for 4 reactions that form gaseous acetylacetonates. In the first two groups its values mostly lie above the enthalpies. On r²SCAN+rVV10's structures the four shares were 4, 8, 50 and 52% in HSE06-D3(BJ); 11, 10, 39 and 46% in rev-vdW-DF2; 43, 42, 41 and 53% in RPBE; 4, 5, 35 and 24% in ωB97M-V.", "Energies are electronic ones, extrapolated to no smearing, with no zero-point, thermal or entropy terms and no spin–orbit coupling. They hold for this slab and coverage, and the slab's size wasn't varied for this case.", "These are differences between minima. No barrier was calculated, nor any decomposition of the ligands, and each gas is the one written molecule, though some would condense or form larger ones."], "values": [{"quantity": "energy to take up the last ligand", "definition": "[the starting surface] + NH₃ → [the surface with 1 NH₃ on its Zn atom]", "eV": {"r²SCAN+rVV10": -1.64, "HSE06-D3(BJ)": -1.52, "rev-vdW-DF2": -1.49, "RPBE": -0.96, "ωB97M-V": -1.55}, "agreement": "The 4 methods with dispersion agree on the sign, and span 0.15 eV, or 9% of r²SCAN+rVV10's value. RPBE, without dispersion, has the same sign as r²SCAN+rVV10."}, {"quantity": "energy for the atom to leave with its ligands", "definition": "[the surface with 1 NH₃ on its Zn atom] → [the surface without its Zn atom and 2 F] + ZnF₂(NH₃)", "eV": {"r²SCAN+rVV10": 4.69, "HSE06-D3(BJ)": 4.18, "rev-vdW-DF2": 3.74, "RPBE": 2.13, "ωB97M-V": 4.47}, "agreement": "The 4 methods with dispersion agree on the sign, and span 0.95 eV, or 20% of r²SCAN+rVV10's value. RPBE, without dispersion, has the same sign as r²SCAN+rVV10."}, {"quantity": "energy for the atom to leave as its plain halide", "definition": "[the starting surface] → [the surface without its Zn atom and 2 F] + ZnF₂", "eV": {"r²SCAN+rVV10": 4.03, "HSE06-D3(BJ)": 3.59, "rev-vdW-DF2": 3.09, "RPBE": 1.83, "ωB97M-V": 3.85}, "agreement": "The 4 methods with dispersion agree on the sign, and span 0.94 eV, or 23% of r²SCAN+rVV10's value. RPBE, without dispersion, has the same sign as r²SCAN+rVV10."}, {"quantity": "energy of the whole removal from this site", "definition": "[the starting surface] + NH₃ → [the surface without its Zn atom and 2 F] + ZnF₂(NH₃)", "eV": {"r²SCAN+rVV10": 3.04, "HSE06-D3(BJ)": 2.66, "rev-vdW-DF2": 2.25, "RPBE": 1.16, "ωB97M-V": 2.92}, "agreement": "The 4 methods with dispersion agree on the sign, and span 0.79 eV, or 26% of r²SCAN+rVV10's value. RPBE, without dispersion, has the same sign as r²SCAN+rVV10."}, {"quantity": "energy of the vacancy's healing", "definition": "[the surface without its Zn atom and 2 F] → [the surface without its Zn atom and 2 F, with its other metal atoms free to change sites]", "eV": {"HSE06-D3(BJ)": -0.65, "rev-vdW-DF2": -0.64, "RPBE": -0.57, "ωB97M-V": -0.68}}, {"quantity": "energy of the whole removal from the bulk crystal", "definition": "[one Zn atom's share of the bulk crystal] + NH₃ → ZnF₂(NH₃)", "eV": {"r²SCAN+rVV10": 1.87, "HSE06-D3(BJ)": 1.65, "rev-vdW-DF2": 1.33, "RPBE": 0.61, "ωB97M-V": 1.79}, "agreement": "The 4 methods with dispersion agree on the sign, and span 0.54 eV, or 29% of r²SCAN+rVV10's value. RPBE, without dispersion, has the same sign as r²SCAN+rVV10."}], "notes": ["The energies of leaving and removal are to the vacancy at the atom's own site. Adding the energy of healing gives them once its neighbours have moved."], "states": {"about": "All of these are r²SCAN+rVV10's, unless a key names another method. An atom's number is its place in the cell, and a bonded neighbour is any atom within about 1.3 times the sum of the covalent radii. A slab's gap and edges are those of the whole thin slab at its k-points, surface states and underside included, so they aren't the material's own. Where a molecule has no bound empty level, its LUMO is a state of its box. The dipole is the whole cell's, and is positive where its positive end is on top. Numbers differ from state to state. Positions are those of the reacting atom, its ligands and their bonded neighbours, or of the atoms around a vacancy, with the vacuum along +z.", "each": [{"state": "the starting surface", "formula": "Zn₄₈F₉₆", "bonded_neighbours_Å": {"Zn43": "F87 1.96, F100 2.00, F120 2.00, F97 2.00, F123 2.00"}, "bonds_that_tie_it_to_the_surface_Å": {"Zn43": [1.96, 2.0, 2.0, 2.0, 2.0]}, "bader_charges_e": {"Zn43": 1.52}, "gap_eV": {"r²SCAN+rVV10": 3.79, "HSE06-D3(BJ)": 5.55}, "band_edges_from_the_vacuum_eV": {"r²SCAN+rVV10": {"highest_filled": -8.34, "lowest_empty": -4.55}, "HSE06-D3(BJ)": {"highest_filled": -9.63, "lowest_empty": -4.08}}, "dipole_e_Å": -0.05, "positions_Å": "Zn43 9.98 6.24 13.81; F87 9.83 6.24 11.85; F97 11.22 4.68 13.87; F100 11.22 7.80 13.88; F120 8.77 4.68 14.12; F123 8.77 7.80 14.12"}, {"state": "the surface with 1 NH₃ on its Zn atom", "formula": "Zn₄₈NH₃F₉₆", "other_starts_relaxed_by_dft_lie_higher_by_eV": [0.03], "bonded_neighbours_Å": {"Zn43": "F87 2.03, F120 2.07, F123 2.07, F100 2.10, F97 2.10, N145 2.03"}, "bonds_that_tie_it_to_the_surface_Å": {"Zn43": [2.03, 2.07, 2.07, 2.1, 2.1]}, "ligands'_bonds_to_metal_atoms_Å": ["NH₃: N145–Zn43 2.03"], "rise_from_its_starting_place_Å": 0.17, "bader_charges_e": {"Zn43": 1.47, "N145": -1.12, "sum over the ligands": 0.16}, "gap_eV": {"r²SCAN+rVV10": 3.82, "HSE06-D3(BJ)": 5.59}, "band_edges_from_the_vacuum_eV": {"r²SCAN+rVV10": {"highest_filled": -7.79, "lowest_empty": -3.96}, "HSE06-D3(BJ)": {"highest_filled": -9.08, "lowest_empty": -3.5}}, "dipole_e_Å": 0.5, "positions_Å": "Zn43 9.99 6.24 13.98; F87 9.84 6.24 11.96; F97 11.26 4.58 13.74; F100 11.26 7.90 13.74; F120 8.75 4.58 14.05; F123 8.75 7.90 14.05; N145 10.38 6.24 15.97; H146 10.03 5.42 16.45; H147 10.01 7.05 16.45; H148 11.41 6.25 16.04"}, {"state": "NH₃", "formula": "NH₃", "bader_charges_e": {"N1": -1.05}}, {"state": "the surface without its Zn atom and 2 F", "formula": "Zn₄₇F₉₄", "other_starts_relaxed_by_dft_lie_higher_by_eV": [0.1, 0.11], "bonded_neighbours_Å": {"F86": "Zn15 1.92, Zn17 1.93", "F96": "Zn42 1.90, Zn22 1.92", "F99": "Zn24 1.90, Zn43 1.91", "F119": "Zn42 1.91, Zn36 1.92", "Zn43": "F128 1.88, F99 1.91, F90 1.99, F124 2.08, F102 2.10", "Zn36": "F131 1.91, F119 1.92, F121 1.96, F118 2.06, F120 2.14", "Zn38": "F128 1.93, F132 1.93, F131 1.95, F123 2.15, F122 2.17, F121 2.22", "Zn22": "F127 1.92, F96 1.92, F97 1.97, F94 2.00, F95 2.18"}, "gap_eV": {"r²SCAN+rVV10": 3.79, "HSE06-D3(BJ)": 5.56}, "dipole_e_Å": 0.13, "positions_Å": "Zn22 13.20 4.50 13.74; Zn36 6.74 4.86 13.82; Zn38 6.72 7.88 14.09; Zn43 10.00 9.27 13.84; F86 9.79 6.23 11.87; F96 11.29 4.52 13.95; F99 11.41 7.98 13.91; F119 8.34 4.06 14.52"}, {"state": "ZnF₂(NH₃)", "formula": "ZnNH₃F₂", "bonded_neighbours_Å": {"Zn1": "F3 1.76, F2 1.77, N4 2.12"}, "bader_charges_e": {"Zn1": 1.35, "F2": -0.74, "F3": -0.74, "N4": -1.09}, "homo_lumo_gap_eV": {"r²SCAN+rVV10": 5.92, "HSE06-D3(BJ)": 6.94}, "positions_Å": "Zn1 7.38 6.94 8.04; F2 7.81 6.64 6.36; F3 6.47 6.69 9.53; N4 8.77 8.47 8.51; H5 8.32 9.35 8.74; H6 9.36 8.63 7.70; H7 9.36 8.23 9.30"}, {"state": "ZnF₂", "formula": "ZnF₂", "bonded_neighbours_Å": {"Zn1": "F3 1.71, F2 1.71"}, "bader_charges_e": {"Zn1": 1.36, "F3": -0.68}}, {"state": "the surface without its Zn atom and 2 F, with its other metal atoms free to change sites", "formula": "Zn₄₇F₉₄", "other_starts_relaxed_by_dft_lie_higher_by_eV": [0.11], "bonded_neighbours_Å": {"Zn38": "F122 1.93, F86 1.97, F96 2.01, F120 2.03, F131 2.03", "F86": "Zn38 1.97, Zn15 2.03, Zn17 2.03", "F96": "Zn42 1.98, Zn38 2.01, Zn22 2.12", "F120": "Zn24 2.03, Zn43 2.03, Zn38 2.03", "Zn43": "F122 1.93, F90 1.97, F101 2.01, F120 2.03, F123 2.03", "Zn42": "F82 1.96, F96 1.98, F115 2.00, F93 2.01, F131 2.02", "Zn24": "F128 1.94, F127 1.94, F120 2.03, F98 2.03, F99 2.14, F97 2.14", "Zn36": "F119 1.88, F130 1.91, F117 2.01, F118 2.07, F131 2.07"}, "gap_eV": {"r²SCAN+rVV10": 3.79, "HSE06-D3(BJ)": 5.55}, "dipole_e_Å": 0.3}]}, "run_times": ["r²SCAN+rVV10 relaxation in our DFT code, with the learned potential PET-MAD choosing the steps, 8 runs (141 to 148 atoms): 34 to 72 s each on 16 vCPUs (AMD EPYC).", "r²SCAN+rVV10 single point in our DFT code, with a search for lower electronic states, 8 runs (141 to 148 atoms): 64 to 103 s each on 16 vCPUs (AMD EPYC).", "search for low forms with the learned potential PET-MAD and D3(BJ), 4 runs (141 to 148 atoms): 907 to 4,785 s each on 16 vCPUs (AMD EPYC, Intel Xeon).", "search for low forms with the learned potential PET-MAD and D3(BJ), 2 runs (141 to 144 atoms): 1,988 to 2,667 s each on 32 vCPUs (AMD EPYC, Intel Xeon).", "rev-vdW-DF2 single point in our DFT code, with a search for lower electronic states, 4 runs (141 to 148 atoms): 45 to 59 s each on 16 vCPUs (AMD EPYC).", "RPBE single point in our DFT code, with a search for lower electronic states, 4 runs (141 to 148 atoms): 33 to 45 s each on 16 vCPUs (AMD EPYC).", "HSE06-D3(BJ) single point in our DFT code, with a search for lower electronic states, 3 runs (141 to 148 atoms): 16 to 24 s each on one H200.", "ωB97M-V single point in our DFT code, with a search for lower electronic states, 3 runs (141 to 148 atoms): 42 to 47 s each on one H200.", "search for a molecule's low forms with the learned potential OrbMol-v2, 3 runs (3 to 7 atoms): 10 to 17 s each on 8 vCPUs (AMD EPYC).", "r²SCAN+rVV10 relaxation of a molecule in our DFT code, with the learned potential OrbMol-v2 choosing the steps, 3 runs (3 to 7 atoms): 15 to 27 s each on 16 vCPUs (AMD EPYC).", "r²SCAN+rVV10 single point of a molecule in our DFT code, with a search for lower electronic states, 3 runs (3 to 7 atoms): 30 to 36 s each on 8 vCPUs (AMD EPYC).", "rev-vdW-DF2 single point of a molecule in our DFT code, with a search for lower electronic states, 3 runs (3 to 7 atoms): 16 to 23 s each on 8 vCPUs (AMD EPYC).", "RPBE single point of a molecule in our DFT code, with a search for lower electronic states, 3 runs (3 to 7 atoms): 10 to 14 s each on 8 vCPUs (AMD EPYC).", "HSE06-D3(BJ) single point of a molecule in our DFT code, with a search for lower electronic states, 3 runs (3 to 7 atoms): 22 to 30 s each on 8 vCPUs (AMD EPYC).", "ωB97M-V single point of a molecule in our DFT code, with a search for lower electronic states, 3 runs (3 to 7 atoms): 60 to 99 s each on 8 vCPUs (AMD EPYC).", "ωB97M-V single point in our DFT code, with a search for lower electronic states (141 atoms): 42 s on one H100.", "HSE06-D3(BJ) single point in our DFT code, with a search for lower electronic states (141 atoms): 18 s on one H100.", "r²SCAN+rVV10 single point of the bulk crystal in our DFT code, with a search for lower electronic states (6 atoms): 3 s on 16 vCPUs (AMD EPYC).", "rev-vdW-DF2 single point of the bulk crystal in our DFT code, with a search for lower electronic states (6 atoms): 4 s on 16 vCPUs (AMD EPYC).", "RPBE single point of the bulk crystal in our DFT code, with a search for lower electronic states (6 atoms): 3 s on 16 vCPUs (AMD EPYC).", "HSE06-D3(BJ) single point of the bulk crystal in our DFT code, with a search for lower electronic states (6 atoms): 47 s on 16 vCPUs (AMD EPYC).", "ωB97M-V single point of the bulk crystal in our DFT code, with a search for lower electronic states (6 atoms): 15 s on one H200."]}